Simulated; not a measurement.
{"formula": "BaSrPbMn2Al9O20", "space_group": "P1", "property": "Bader charges", "method": {"name": "r²SCAN+U (U = 1.7 eV on Mn), with Bader's analysis of the density", "program": "our DFT code", "known_error": "In our tests on over 100 crystals, our DFT code's and VASP's mean charges of an element differed by 0.01 e in the median, and by about 0.3 e at most, in perchlorates, where our DFT code's match a calculation with all the electrons."}, "notes": ["Sites are numbered by element in the order of the structure's list, and are given only where an element's atoms differ by 0.05 e or more.", "A Bader charge is not an oxidation state: in a salt it's usually smaller, and in an alloy it also counts how the atoms share the space.", "Our own script averages the atoms' charges, and gives any maximum of the density on a bond between two like atoms of a non-metal or metalloid to those atoms.", "The values leave out spin–orbit coupling.", "The remaining notes are on the crystal's structure and ground state.", "In our tests on oxides, the gap in r²SCAN with a U missed measured ones by 0.5 eV on average, and was about as often too wide as too narrow.", "r²SCAN+U can choose the wrong magnetic order, or give one to a crystal that really has none."], "structure": {"cell": {"a": 4.97, "b": 9.568, "c": 9.683, "alpha": 99.96, "beta": 104.42, "gamma": 104.9}, "sites": [["Ba", "1a", -0.0006, -0.0007, 0.0002], ["Sr", "1a", 0.0079, 0.2889, 0.7291], ["Pb", "1a", 0.9528, 0.7255, 0.2776], ["Mn", "1a", 0.1377, 0.6416, 0.6344], ["Mn", "1a", 0.4896, 0.5023, 0.4957], ["Al", "1a", 0.2467, 0.1566, 0.4288], ["Al", "1a", 0.3224, 0.4268, 0.156], ["Al", "1a", 0.3565, 0.7177, 0.017], ["Al", "1a", 0.375, 0.0196, 0.714], ["Al", "1a", 0.6172, 0.9966, 0.2889], ["Al", "1a", 0.6561, 0.2892, 0.9919], ["Al", "1a", 0.6882, 0.5778, 0.8515], ["Al", "1a", 0.744, 0.8596, 0.5744], ["Al", "1a", 0.8521, 0.3668, 0.362], ["O", "1a", 0.0231, 0.3032, 0.009], ["O", "1a", 0.0922, 0.8425, 0.6616], ["O", "1a", 0.1609, 0.4404, 0.5622], ["O", "1a", 0.1924, 0.4472, 0.3107], ["O", "1a", 0.2593, 0.1308, 0.6033], ["O", "1a", 0.2843, 0.0174, 0.2992], ["O", "1a", 0.4178, 0.6666, 0.8463], ["O", "1a", 0.4391, 0.1057, 0.8982], ["O", "1a", 0.448, 0.6966, 0.5488], ["O", "1a", 0.465, 0.6033, 0.1283], ["O", "1a", 0.5507, 0.3143, 0.4514], ["O", "1a", 0.5576, 0.4001, 0.876], ["O", "1a", 0.5693, 0.9019, 0.1095], ["O", "1a", 0.5974, 0.3347, 0.1674], ["O", "1a", 0.7108, 0.0049, 0.6985], ["O", "1a", 0.7371, 0.884, 0.3997], ["O", "1a", 0.7874, 0.5528, 0.6852], ["O", "1a", 0.7904, 0.5584, 0.4143], ["O", "1a", 0.8967, 0.1748, 0.3444], ["O", "1a", 0.9915, 0.7048, 0.99]], "relaxed_in": "r²SCAN+U (U = 1.7 eV on Mn)", "starting_structure": "a calculated one from the Materials Project"}, "values": {"mean_charges_e": {"Ba": 1.66, "Sr": 1.68, "Pb": 1.43, "Mn": 1.95, "Al": 2.57, "O": -1.59}, "charges_of_unlike_sites_e": {"Mn1": 1.88, "Mn2": 2.02, "O1": -1.69, "O2": -1.6, "O3": -1.3, "O4": -1.49, "O5": -1.69, "O6": -1.67, "O7": -1.66, "O8": -1.68, "O9": -1.36, "O10": -1.63, "O11": -1.49, "O12": -1.69, "O13": -1.68, "O14": -1.72, "O15": -1.69, "O16": -1.63, "O17": -1.37, "O18": -1.34, "O19": -1.72, "O20": -1.67}, "mean_basin_volumes_Å3": {"Ba": 24.5, "Sr": 17.8, "Pb": 22.1, "Mn": 7.2, "Al": 3.5, "O": 15.3}}, "ground_state": {"method": "r²SCAN+U", "program": "our DFT code", "energy_above_hull_meV_per_atom": 3, "magnetic_order": "antiferromagnetic"}, "run_times": {"this_property": ["Our DFT code, r²SCAN+U single point with Bader charges (68 atoms, 60 k-points, spin-polarised): 14 min on 16 vCPUs (Intel Xeon)."]}}